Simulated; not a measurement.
{"formula": "YSc2Al2", "space_group": "P4/mbm", "property": "magnetic moments under pressure", "method": {"name": "r²SCAN, from cells of slightly less and more volume with the shape and atoms relaxed, at 0 K", "program": "dft", "known_error": "In our tests of r²SCAN on three strongly magnetic metals, the net moment's fall with pressure was within 12% of the measured one in two of them, but three times too small in YFe₂, and in 29 crystals whose d ln m/d ln V was 1 or more, another meta-GGA found no magnetic order in half, and typically differed by a factor of two in the rest."}, "caution": "Some of these results are doubtful; see the notes after them.", "structure": {"cell": {"a": 8.058, "c": 3.504}, "sites": [["Y", "2a", 0, 0, 0], ["Sc", "4h", 0.1768, 0.6768, 0.5], ["Al", "4g", 0.3816, 0.8816, 0]], "relaxed_in": "r²SCAN", "starting_structure": "a calculated one from the Alexandria database"}, "values": {"log_moment_slope_with_log_volume": null, "hydrostatic_bulk_modulus_GPa": 61.8}, "ground_state": {"method": "r²SCAN", "program": "dft", "energy_above_hull_meV_per_atom": 69, "magnetic_order": "antiferromagnetic", "kind_of_order_is_decided_in_this_method": false}, "notes_on_the_results": {"notes": ["With 2% less and more volume (steps of 0.02 in ln V), and the shape and atoms relaxed, in the same magnetic order, the pressure changes by +1.22 and −1.25 GPa, which is a bulk modulus of 61.8 GPa. Each 1% of volume changes a by 0.23% and c by 0.54%.", "The integral of the spin density's size, which is 0.24 μB per atom, changes by −22.02% when squeezed and by +9.65% when stretched. Those make no single slope, as where the spin state changes. The squeezed side alone gives a d ln m/d ln V of 11.01 and the stretched side 4.82, and neither counts as a result.", "The remaining notes are on the crystal's structure and ground state.", "The magnetic order is undecided, since the lowest states are too close to rank with confidence. DFT often gives a metal weak moments that the real one lacks, so this one's may not be real."]}, "run_times": {"this_property": ["r²SCAN relaxation in a fixed cell, 7 runs (10 atoms, 400 k-points, spin-polarised): from 20 s (1 step) to 91 s (3 steps) on 16 vCPUs (Intel Xeon), summing to 4.6 min."]}}